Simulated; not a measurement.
{"formula": "Ba3PdAs2", "space_group": "Pnma", "property": "Bader charges", "method": {"name": "r²SCAN+rVV10, with Bader's analysis of the density", "program": "our DFT code", "known_error": "In our tests on over 100 crystals, our DFT code's and VASP's mean charges of an element differed by 0.01 e in the median, and by about 0.3 e at most, in perchlorates, where our DFT code's match a calculation with all the electrons."}, "notes": ["Sites are numbered by element in the order of the structure's list, and are given only where an element's atoms differ by 0.05 e or more.", "A Bader charge is not an oxidation state: in a salt it's usually smaller, and in an alloy it also counts how the atoms share the space.", "Our own script averages the atoms' charges, and gives any maximum of the density on a bond between two like atoms of a non-metal or metalloid to those atoms."], "caution": "The crystal's structure or ground state is in some doubt; see the notes after the results.", "structure": {"cell": {"a": 12.874, "b": 4.675, "c": 12.469}, "sites": [["Ba", "4c", 0.0547, 0.25, 0.1225], ["Ba", "4c", 0.218, 0.25, 0.8], ["Ba", "4c", 0.3814, 0.25, 0.0525], ["Pd", "4c", 0.1233, 0.25, 0.3646], ["As", "4c", 0.3003, 0.25, 0.4855], ["As", "4c", 0.4747, 0.25, 0.8112]], "relaxed_in": "r²SCAN+rVV10", "starting_structure": "a calculated one from the Alexandria database"}, "values": {"mean_charges_e": {"Ba": 1.22, "Pd": -0.64, "As": -1.51}, "charges_of_unlike_sites_e": {"As1": -1.62, "As2": -1.39}, "mean_basin_volumes_Å3": {"Ba": 29.5, "Pd": 24.5, "As": 37.3}}, "ground_state": {"method": "r²SCAN+rVV10", "program": "our DFT code", "energy_above_hull_meV_per_atom": 2, "magnetic_order": "none"}, "notes_on_the_results": {"notes": ["The remaining notes are on the crystal's structure and ground state.", "In r²SCAN+rVV10, a gap as narrow as this crystal's is often half the real one, or less."]}, "run_times": {"this_property": ["Our DFT code, r²SCAN+rVV10 single point with Bader charges (24 atoms, 72 k-points): 33 s on 16 vCPUs (AMD EPYC)."]}}